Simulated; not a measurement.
{"formula": "Sr2LaAgSe4", "space_group": "P2/m", "property": "dielectric response", "method": {"name": "r²SCAN perturbation theory for the field, and r²SCAN+rVV10 finite displacements for the vibrations, at 0 K", "program": "dft", "known_error": "In our tests against measurements, in r²SCAN, electronic permittivities over 5, in transition metals' compounds, were typically 16% too high (12 crystals)."}, "notes": ["In our tests on crystals that have gaps under 1.5 eV and no Pb or Bi, the electronic permittivity was up to 40% off.", "The indices and the reflectance, at normal incidence, hold well below the gap and above the vibrations, and the polarisability is by Clausius and Mossotti's relation. A single permittivity is a mean over directions, and the single index and the reflectance follow from the mean electronic permittivity. The principal indices are listed lowest first, and the birefringence is their spread.", "Tensors have x along a and y in the plane of a and b, and a Born tensor is that of the atom at its site's listed position, with a row for each direction of the field. An element's sites are numbered in the structure's order.", "The listed frequencies are harmonic, at Γ and transverse, with each degenerate set given once, and a negative one is imaginary. Stability away from Γ wasn't calculated.", "The remaining notes are on the crystal's structure and ground state.", "r²SCAN+rVV10 puts Cu's and Ag's filled d levels too high, so such a compound's gap is typically 0.6 to 1.1 eV too narrow, and can close."], "caution": "Some of these results are doubtful; see the notes after them.", "values": {"static_permittivity": null, "electronic_permittivity": 5.96, "ionic_permittivity": null, "refractive_index": 2.44, "principal_refractive_indices": [2.408, 2.455, 2.457], "birefringence": 0.049, "reflectance_below_the_gap": 0.175, "electronic_polarisability_Å3_per_formula_unit": 33.8, "static_permittivity_tensor": null, "electronic_permittivity_tensor": [[6.01, 0, -0.08], [0, 6.03, 0], [-0.08, 0, 5.83]], "born_charges_e": [{"site": "Ag", "mean": 1.47, "tensor": [[1.52, 0, 0.19], [0, 1.65, 0], [0.13, 0, 1.23]]}, {"site": "Sr1", "mean": 2.64, "tensor": [[2.71, 0, -0.05], [0, 2.34, 0], [-0.04, 0, 2.88]]}, {"site": "Sr2", "mean": 2.29, "tensor": [[1.84, 0, -0.05], [0, 2.29, 0], [0.02, 0, 2.73]]}, {"site": "La", "mean": 3.96, "tensor": [[4.1, 0, -0.48], [0, 4.29, 0], [-0.42, 0, 3.5]]}, {"site": "Se1", "mean": -2.59, "tensor": [[-2.19, 0, -0.35], [0, -3.02, 0], [-0.31, 0, -2.56]]}, {"site": "Se2", "mean": -2.59, "tensor": [[-2.9, 0, 0.54], [0, -2.26, 0], [0.47, 0, -2.61]]}], "infrared_active_frequencies_cm-1": [-14, 16, 24, 53, 67, 91, 98, 109, 128, 138, 148, 152, 154, 159, 179], "permittivity_that_each_adds": null, "other_optical_frequencies_cm-1": [90, 95, 134, 137, 138, 172], "highest_polar_longitudinal_frequency_cm-1": 211}, "structure": {"cell": {"a": 7.376, "b": 4.361, "c": 7.502, "beta": 109.86}, "sites": [["Ag", "1a", 0, 0, 0], ["Sr", "1f", 0, 0.5, 0.5], ["Sr", "1g", 0.5, 0, 0.5], ["La", "1e", 0.5, 0.5, 0], ["Se", "2m", 0.2544, 0, 0.7573], ["Se", "2n", 0.2452, 0.5, 0.2365]], "relaxed_in": "r²SCAN+rVV10", "starting_structure": "a calculated one from the Alexandria database"}, "ground_state": {"method": "r²SCAN+rVV10", "program": "dft", "energy_above_hull_meV_per_atom": 89, "magnetic_order": "none"}, "notes_on_the_results": {"notes": ["The static permittivity is too unsure to count as a result. A polar vibration, at 14i cm⁻¹, is too near zero to tell whether the crystal would distort, since for such a vibration a real frequency under 20 cm⁻¹ can't be told from an imaginary one. From the electrons and the real vibrations alone, the static permittivity would be 14.8 along b, and from 16.9 to 43.8 in the plane of a and c, with a mean of 25.1. That leaves out a polar vibration that came out imaginary or at zero, so a real crystal's value may be far higher for a field along that vibration's dipole.", "The lowest optical vibration's kinetic energy is 84% Ag, and the highest one's 61% Sr, 27% La and 12% Se.", "The structure's symmetry forbids piezoelectricity."]}, "run_times": {"this_property": ["r²SCAN+rVV10 finite-difference Γ-point phonons with their ground state (8 atoms, 72 k-points): 2.1 min on 16 vCPUs (Intel Xeon).", "r²SCAN DFPT permittivity and Born charges with their ground state (8 atoms, 72 k-points, further k-points of its own for the field's response): 22 s on 16 vCPUs (AMD EPYC).", "Together these used 39 vCPU-minutes."]}}